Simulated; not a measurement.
{"material": "amorphous SiO₂/largely crystalline HfO₂ with an oxide layer of 75% Zr and 25% Na", "family": "dipole layers between amorphous silica and largely crystalline hafnia", "design": {"dopant": "Zr", "codopant": "Na", "share": 25}, "added_cations_1e14_per_cm2": {"Na": 1.81, "Zr": 5.44}, "method": "Learned potentials made this structure. NEP89 quenched the two films, and PET-MAD relaxed them, and then, with every mass set to 25 u, melted the middle of the stack at 5000 K, held it at 3200 K for 4.5 ps, cooled it to 1400 K in 9 ps and then to 100 K, and relaxed it. r²SCAN at 500 eV (PAW, Γ point, dipole correction) then relaxed it for up to 12 steps, towards 0.12 eV/Å. Atoms tagged 0 stayed where the potentials put them, and those tagged 2 moved as one body. The undoped stacks' and crystalline oxides' values were calculated beforehand in the DFT code, with the same PAW files. A threshold shift is the vacuum step of a blank, which is the same stack with a layer of HfO₂, less this stack's.", "check_against_measurements": "This method missed its check: for six elements, differences between mean shifts were 0.32 V off, where 0.25 was allowed and predicting no change gives 0.44. That supports a large change's direction, and not its size. The other quantities are unchecked. No measured shift was compared for Na. No measured shift was compared for Zr.", "limits": "There is no silicon channel, gate metal or fixed charge, and the layer was put at the interface by hand. The potentials have no explicit long-range electrostatics. PET-MAD's energies favour large dipoles more than r²SCAN's do, so it probably exaggerates differences between layers. The slab's free faces can set its gap. The melt's height is fixed by an assumed volume for each oxide, which the added thickness mostly repeats.", "note": "This is one small glass. Its step scatters from glass to glass by 0.6 to 1.2 V, depending on the layer, so only the mean of many is a prediction. A state's shares are as the DFT code divides it among the atoms, and another division would give other shares.", "zero_of_the_shifts": "The blank only adds HfO₂ to HfO₂, which should shift nothing, yet its vacuum step lies 0.26 ± 0.05 V from that of the stack with no layer, for an unknown cause. So the zero of these shifts is unsure by about that much, and those from the blank were mostly more negative than the measured ones.", "threshold_shift_of_all_cells_V": {"mean": -0.462, "standard_error": 0.076, "cells": 128, "mean_from_the_stack_with_no_layer": -0.198}, "r2SCAN": {"vacuum_step_hafnia_less_silica_eV": -0.506, "slab_gap_eV": 4.476, "highest_filled_state_shares": {"Si": 0.01, "O": 0.95, "Hf": 0.04, "Zr": 0.01, "Na": 0.0}, "lowest_empty_state_shares": {"Si": 0.01, "O": 0.4, "Hf": 0.57, "Zr": 0.02, "Na": 0.0}, "threshold_shift_V": -1.636, "largest_force_left_eV_per_angstrom": 0.134, "dopants": {"Na": {"effective_coordination_number": 3.39, "oxygen_bond_angstrom": 2.232, "share_of_its_oxygens_on_Si": 1.0, "share_of_its_oxygens_on_Hf": 0.0}, "Zr": {"effective_coordination_number": 4.77, "oxygen_bond_angstrom": 2.062, "share_of_its_oxygens_on_Si": 0.48, "share_of_its_oxygens_on_Hf": 0.48}}, "Si_O_Si_bridges": 40, "oxygens_on_one_Si": 16, "O_O_bonds": 0}, "structure_from_the_learned_potentials": {"cell_angstrom": [10.5, 10.5, 29.0], "elements": "Si Si O O O Si O Si Si O O Si O O Si O O O O O O Si O O Si Si Si Si O O O Si O O O O Si O Si O O O O O Si O O O Si O O Si O Si O O Si O O O Si O Si O O O O O Si O Si O Hf O Hf O O O O O O O O O Hf Hf Hf Hf O O O O O O O Hf Hf Hf O O O O O Hf Hf O O O O Hf O Hf O O O Hf O Hf Hf O Hf O O Hf O O O O Hf Hf Hf O Hf O O O O O Hf O Hf O O O Zr O Zr O Na Zr O Zr Zr O O O O O O Zr O Na O O O", "tags": "110100111011100001001011010000100110001000000011011111000101111100111011111111111121212121222112112221222221222212122122121212212121112121111222111111111111111111111", "positions_angstrom": [[0.145, 9.741, 11.524], [5.747, 7.531, 9.538], [6.332, 1.3, 5.224], [1.974, 5.996, 12.547], [5.314, 8.679, 8.432], [4.929, 1.329, 6.078], [6.789, 7.352, 13.405], [8.067, 3.547, 10.56], [2.752, 7.946, 15.027], [9.841, 3.925, 6.951], [6.762, 2.62, 10.839], [0.419, 2.228, 10.496], [10.115, 6.423, 11.409], [1.359, 10.039, 5.471], [8.41, 9.022, 7.418], [3.289, 8.158, 5.651], [5.456, 6.79, 6.447], [4.112, 10.216, 18.155], [3.045, 9.826, 7.664], [9.927, 9.384, 6.989], [4.52, 6.595, 10.058], [8.284, 3.799, 7.413], [5.163, 1.452, 12.566], [4.28, 7.708, 18.271], [10.483, 0.13, 6.116], [1.592, 0.0, 14.09], [7.74, 1.018, 5.998], [6.879, 6.454, 7.142], [4.402, 2.863, 6.158], [0.426, 1.409, 6.986], [1.642, 2.59, 11.393], [3.821, 6.833, 6.43], [3.861, 0.31, 5.388], [9.197, 10.051, 16.555], [8.912, 1.758, 15.556], [8.003, 7.577, 6.813], [0.567, 2.962, 7.377], [3.082, 6.84, 7.908], [4.276, 1.803, 13.934], [7.867, 2.301, 6.985], [8.279, 9.181, 9.01], [9.19, 0.723, 5.245], [6.716, 6.516, 8.761], [3.444, 5.372, 5.804], [4.472, 10.071, 8.437], [1.948, 3.514, 6.803], [9.42, 2.747, 10.994], [4.052, 10.468, 9.893], [2.856, 9.693, 6.033], [0.882, 0.641, 15.41], [0.249, 0.459, 10.391], [3.359, 5.865, 9.149], [6.717, 8.107, 10.742], [10.091, 0.9, 16.35], [8.104, 3.951, 9.005], [0.556, 2.949, 8.995], [3.469, 4.04, 6.753], [2.994, 0.782, 13.889], [7.447, 10.14, 6.78], [0.472, 0.035, 12.891], [5.89, 7.958, 14.619], [7.679, 1.878, 13.265], [1.2, 6.701, 11.324], [9.117, 9.057, 11.516], [3.98, 4.497, 8.258], [5.157, 0.792, 7.611], [1.979, 6.017, 10.002], [5.978, 5.22, 19.956], [6.703, 1.504, 12.024], [7.414, 4.981, 6.717], [7.798, 9.346, 10.568], [7.115, 0.155, 11.17], [7.672, 6.483, 19.656], [7.536, 5.138, 17.94], [7.576, 1.092, 19.589], [1.898, 8.917, 14.054], [9.146, 10.37, 19.46], [1.93, 6.498, 15.094], [5.933, 7.749, 20.17], [0.876, 7.234, 18.04], [2.634, 8.63, 16.449], [9.431, 2.43, 20.041], [2.39, 9.471, 23.767], [7.609, 8.01, 18.273], [2.388, 2.787, 22.242], [0.58, 5.805, 16.512], [5.888, 8.036, 22.247], [9.583, 8.641, 18.008], [4.139, 6.633, 21.761], [5.861, 2.526, 20.123], [9.39, 9.468, 23.772], [7.638, 9.155, 21.955], [2.388, 1.411, 23.714], [9.53, 7.672, 19.993], [4.328, 5.016, 18.011], [4.141, 0.122, 23.339], [2.53, 8.929, 18.418], [9.266, 3.716, 18.325], [2.389, 6.662, 23.717], [0.639, 9.155, 21.952], [0.642, 6.634, 21.76], [9.433, 7.093, 16.488], [0.638, 3.905, 21.949], [5.889, 2.788, 22.242], [7.64, 0.121, 23.34], [2.386, 4.22, 23.768], [7.637, 6.635, 21.761], [8.874, 5.647, 14.039], [4.138, 1.384, 21.758], [7.639, 5.371, 23.34], [0.641, 1.383, 21.756], [9.389, 2.787, 22.241], [9.299, 5.164, 19.795], [5.89, 4.216, 23.771], [5.893, 10.456, 19.991], [4.138, 5.371, 23.343], [7.64, 1.383, 21.757], [5.81, 9.051, 18.522], [0.64, 5.371, 23.34], [9.389, 6.658, 23.715], [0.542, 0.925, 19.569], [4.139, 3.905, 21.954], [2.378, 7.685, 20.117], [9.389, 8.037, 22.246], [2.053, 4.26, 16.188], [4.142, 9.158, 21.95], [9.389, 1.407, 23.71], [0.674, 4.651, 18.278], [2.39, 8.038, 22.245], [4.049, 1.111, 19.618], [0.64, 0.122, 23.338], [2.532, 5.155, 19.793], [4.215, 6.333, 19.679], [7.206, 4.073, 15.243], [5.888, 9.465, 23.776], [2.362, 10.454, 19.952], [9.39, 4.218, 23.769], [2.2, 2.434, 19.724], [5.902, 3.789, 18.525], [6.804, 0.156, 17.612], [0.708, 6.166, 19.768], [5.89, 1.405, 23.709], [7.64, 3.905, 21.952], [5.886, 6.656, 23.717], [8.337, 6.5, 12.369], [7.565, 2.572, 18.139], [6.98, 0.66, 15.707], [5.288, 1.579, 15.186], [3.684, 1.921, 10.83], [2.679, 3.823, 18.112], [10.473, 1.851, 17.675], [7.806, 5.852, 15.934], [2.065, 4.506, 13.944], [6.266, 7.109, 15.954], [4.279, 2.492, 18.102], [4.27, 7.822, 14.43], [0.318, 3.699, 13.945], [3.656, 3.295, 13.809], [1.156, 8.443, 11.189], [8.81, 3.408, 14.273], [9.562, 4.417, 16.343], [1.966, 9.688, 9.498], [7.814, 4.825, 11.528], [0.732, 9.872, 18.184], [6.395, 9.501, 14.878]]}, "structure_after_r2SCAN": {"cell_angstrom": [10.5, 10.5, 29.0], "elements": "Si Si O O O Si O Si Si O O Si O O Si O O O O O O Si O O Si Si Si Si O O O Si O O O O Si O Si O O O O O Si O O O Si O O Si O Si O O Si O O O Si O Si O O O O O Si O Si O Hf O Hf O O O O O O O O O Hf Hf Hf Hf O O O O O O O Hf Hf Hf O O O O O Hf Hf O O O O Hf O Hf O O O Hf O Hf Hf O Hf O O Hf O O O O Hf Hf Hf O Hf O O O O O Hf O Hf O O O Zr O Zr O Na Zr O Zr Zr O O O O O O Zr O Na O O O", "tags": "110100111011100001001011010000100110001000000011011111000101111100111011111111111121212121222112112221222221222212122122121212212121112121111222111111111111111111111", "positions_angstrom": [[0.164, 9.64, 11.388], [5.722, 7.506, 9.54], [6.332, 1.3, 5.224], [1.888, 5.734, 12.283], [5.314, 8.679, 8.432], [4.929, 1.329, 6.078], [6.741, 6.772, 13.622], [7.983, 3.337, 10.49], [2.551, 7.357, 14.694], [9.841, 3.925, 6.951], [6.621, 2.465, 10.666], [0.375, 2.151, 10.447], [9.998, 6.292, 11.262], [1.359, 10.039, 5.471], [8.41, 9.022, 7.418], [3.289, 8.158, 5.651], [5.456, 6.79, 6.447], [3.901, 9.397, 17.786], [3.045, 9.826, 7.664], [9.927, 9.384, 6.989], [4.476, 6.576, 10.045], [8.284, 3.799, 7.413], [5.065, 1.146, 12.424], [3.959, 6.87, 17.908], [10.483, 0.13, 6.116], [1.625, -0.485, 13.97], [7.74, 1.018, 5.998], [6.879, 6.454, 7.142], [4.402, 2.863, 6.158], [0.426, 1.409, 6.986], [1.487, 2.682, 11.459], [3.821, 6.833, 6.43], [3.861, 0.31, 5.388], [8.967, 9.491, 16.232], [8.805, 1.222, 15.216], [8.003, 7.577, 6.813], [0.567, 2.962, 7.377], [3.082, 6.84, 7.908], [4.239, 1.409, 13.84], [7.867, 2.301, 6.985], [8.279, 9.181, 9.01], [9.19, 0.723, 5.245], [6.716, 6.516, 8.761], [3.444, 5.372, 5.804], [4.472, 10.071, 8.437], [1.948, 3.514, 6.803], [9.311, 2.462, 10.84], [4.023, 10.459, 9.886], [2.856, 9.693, 6.033], [0.812, 0.037, 15.268], [0.375, 0.402, 10.3], [3.338, 5.833, 9.116], [6.722, 7.984, 10.772], [9.918, 0.301, 16.037], [8.104, 3.951, 9.005], [0.556, 2.949, 8.995], [3.469, 4.04, 6.753], [3.05, 0.272, 13.899], [7.447, 10.14, 6.78], [0.604, -0.134, 12.741], [5.653, 7.624, 14.508], [7.588, 1.635, 13.017], [1.09, 6.545, 11.155], [9.114, 9.074, 11.474], [3.98, 4.497, 8.258], [5.157, 0.792, 7.611], [1.885, 5.911, 9.825], [5.714, 4.364, 19.601], [6.563, 1.314, 11.838], [7.414, 4.981, 6.717], [7.784, 9.233, 10.545], [6.988, 0.014, 10.977], [7.406, 5.664, 19.299], [7.188, 4.452, 17.546], [7.299, 0.266, 19.203], [1.773, 8.418, 13.722], [8.914, 9.597, 19.123], [1.757, 5.906, 14.765], [5.653, 6.896, 19.764], [0.706, 6.482, 17.636], [2.41, 8.056, 16.098], [9.143, 1.65, 19.674], [2.147, 8.606, 23.392], [7.432, 7.237, 18.01], [2.145, 1.922, 21.866], [0.328, 5.072, 16.063], [5.645, 7.171, 21.872], [9.375, 7.955, 17.736], [3.896, 5.767, 21.386], [5.661, 1.688, 19.718], [9.147, 8.602, 23.397], [7.395, 8.289, 21.579], [2.145, 0.546, 23.339], [9.345, 6.876, 19.627], [4.075, 4.208, 17.622], [3.898, -0.744, 22.964], [2.284, 8.143, 18.083], [9.014, 2.961, 17.981], [2.146, 5.796, 23.342], [0.396, 8.289, 21.576], [0.398, 5.768, 21.385], [9.21, 6.51, 16.227], [0.395, 3.039, 21.574], [5.646, 1.922, 21.867], [7.397, -0.745, 22.965], [2.143, 3.354, 23.393], [7.394, 5.769, 21.386], [8.992, 5.394, 13.993], [3.894, 0.518, 21.383], [7.396, 4.506, 22.965], [0.398, 0.517, 21.381], [9.146, 1.922, 21.866], [9.029, 4.374, 19.425], [5.647, 3.35, 23.396], [5.665, 9.6, 19.603], [3.895, 4.506, 22.967], [7.397, 0.518, 21.382], [5.553, 8.154, 18.064], [0.396, 4.505, 22.964], [9.146, 5.792, 23.339], [0.342, 0.174, 19.243], [3.896, 3.04, 21.578], [2.116, 6.85, 19.765], [9.146, 7.172, 21.87], [1.819, 3.614, 15.837], [3.899, 8.292, 21.575], [9.146, 0.542, 23.335], [0.387, 3.917, 17.87], [2.147, 7.172, 21.869], [3.854, 0.266, 19.243], [0.397, -0.744, 22.962], [2.269, 4.326, 19.403], [3.954, 5.491, 19.309], [6.938, 3.948, 14.702], [5.645, 8.6, 23.401], [2.158, 9.643, 19.606], [9.146, 3.352, 23.394], [1.927, 1.631, 19.382], [5.63, 2.992, 18.129], [6.583, -0.662, 17.302], [0.469, 5.398, 19.362], [5.647, 0.54, 23.334], [7.396, 3.04, 21.576], [5.643, 5.791, 23.342], [8.33, 6.185, 12.403], [7.31, 1.772, 17.635], [6.904, 0.151, 15.567], [5.296, 1.284, 15.065], [3.572, 1.89, 10.847], [2.394, 3.043, 17.73], [10.28, 1.196, 17.386], [7.471, 5.559, 15.702], [1.895, 4.006, 13.432], [5.946, 7.033, 16.006], [4.001, 1.698, 17.77], [4.102, 7.286, 14.135], [0.1, 3.434, 13.745], [3.526, 2.842, 13.584], [1.067, 8.279, 11.006], [8.623, 3.07, 14.103], [9.196, 3.785, 16.042], [2.055, 9.448, 9.471], [7.817, 4.484, 11.62], [0.51, 9.154, 17.85], [6.14, 9.177, 14.476]]}, "run_times": ["melt and quench of 2 cells with the learned potential PET-MAD, 64 runs (165 atoms): 2,110 to 6,546 s each on 4 vCPUs (AMD EPYC, Intel Xeon).", "r²SCAN relaxation, 128 runs (165 atoms): 109 to 1,124 s each on 16 vCPUs (AMD EPYC, Intel Xeon).", "HSE06 single point, 4 runs (165 atoms): 453 to 757 s each on 16 vCPUs (AMD EPYC)."]}